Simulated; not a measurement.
{"formula": "Cs2KCoF6", "space_group": "Immm", "property": "effective masses", "method": {"name": "r²SCAN+U without spin–orbit coupling or phonons, as the bare bands' conductivity masses, averaged over each edge's carriers at 300 K", "program": "The DFT code and BoltzTraP2 26.3.1"}, "notes": ["A carrier's mass is the harmonic mean over directions.", "The distance to the next band is the least at one k-point, among the states within 0.1 eV of the edge.", "The masses are averaged over magnetic domains.", "The moments are held in their order, which a real crystal may have lost at 300 K. Another order, even of nearly the same energy, can halve or double a heavy mass.", "Values are capped at 50 mₑ. A heavier mass is only rough, and the interpolation's noise can make it far too light.", "These masses can depend strongly on the U, and with the same U two codes differed by a quarter in one of our tests. Real carriers in such a crystal may hop as small polarons, which are left out.", "The remaining notes are on the crystal's structure and ground state.", "In our tests on five chlorides and bromides, the gap in r²SCAN with a U was up to 1.5 eV too narrow. We have tested no fluoride, whose gap may be several eV too narrow.", "r²SCAN+U can choose the wrong magnetic order, or give one to a crystal that really has none.", "With a U, an order of the d orbitals can distort a crystal far more than it really does."], "caution": "Some of these results are doubtful; see the notes after them.", "structure": {"cell": {"a": 6.325, "b": 6.371, "c": 9.047}, "sites": [["Cs", "4i", 0, 0, 0.2508], ["K", "2b", 0, 0.5, 0.5], ["Co", "2d", 0.5, 0, 0.5], ["F", "4j", 0.5, 0, 0.2841], ["F", "8n", 0.211, 0.2843, 0]], "relaxed_in": "r²SCAN+U (U = 2.3 eV on Co)", "starting_structure": "a calculated one from the Materials Project"}, "values": {"electron_mass_mₑ": "over 50", "electron_masses_by_direction_mₑ": {"along b": "over 50", "along c": "over 50", "along a": "over 50"}, "electron_density_of_states_mass_mₑ": 20, "effective_density_of_conduction_states_at_300_K_per_cm3": 2.3e+21, "distance_to_the_next_conduction_band_of_its_spin_eV": 0.18, "hole_mass_mₑ": "over 50", "hole_masses_by_direction_mₑ": {"along b": "over 50", "along a": "over 50", "along c": "over 50"}, "hole_density_of_states_mass_mₑ": 20, "effective_density_of_valence_states_at_300_K_per_cm3": 2.3e+21, "distance_to_the_next_valence_band_of_its_spin_eV": 0.08}, "ground_state": {"method": "r²SCAN+U", "program": "dft", "energy_above_hull_meV_per_atom": 0, "magnetic_order": "antiferromagnetic", "kind_of_order_is_decided_in_this_method": false}, "notes_on_the_results": {"notes": ["Electrons: 69 mₑ along b, 160 along c and 320 along a, with a harmonic mean of 130. Their density-of-states mass, with all bands and valleys, is 20.1 mₑ. At the edge's own wavevector, the next band of its spin lies 0.25 eV higher. Among the states within 0.1 eV of the edge, that vertical distance falls to about 0.18 eV.", "Holes: 93 mₑ along b, 180 along a and 260 along c, with a harmonic mean of 150. Their density-of-states mass, with all bands and valleys, is 20.1 mₑ. At the edge's own wavevector, the next band of its spin lies 0.12 eV lower. Among the states within 0.1 eV of the edge, that vertical distance falls to about 0.08 eV.", "The magnetic cell is twice as large as the crystal's primitive cell. That folds the bands, so the next band can be the same one, brought from another wavevector.", "The remaining notes are on the crystal's structure and ground state.", "The crystal's structure is within 0.1 Å of space group Fm-3m.", "The crystal's relaxation began in space group Fm-3m with 10 atoms in the primitive cell, and didn't keep that symmetry.", "The magnetic order is undecided, since the lowest states are too close to rank with confidence."], "on_the_method": {"known_error": "We have no test on magnets or on bands as narrow as its electrons' and holes', whose masses depend strongly on the functional and the U, and whose real carriers often hop as small polarons."}}, "run_times": {"this_property": ["r²SCAN+U single point with band energies, 4 runs (20 atoms, 108 k-points, spin-polarised): from 24 s (bands at 50 k-points) to 68 s (bands at 320 k-points) on 16 vCPUs (AMD EPYC), summing to 2.9 min.", "BoltzTraP2, band interpolation and Boltzmann transport (20 atoms, 10 bands, 50 irreducible k-points): 4 s on 4 vCPUs (AMD EPYC).", "Together these used 47 vCPU-minutes."]}}